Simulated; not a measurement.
{"formula": "Rb3Ce2PaTe6", "space_group": "C2/m", "property": "a calculation that gave no result", "of": {"calculation": "a calculation of field gradients", "settings": {"element": "Rb", "spin_orbit": false}}, "method": {"name": "a calculation of field gradients, for the crystal as relaxed in r²SCAN+rVV10", "program": "dft"}, "notes": ["The remaining notes are on the crystal's structure and ground state.", "Few compounds of Pa have been made, so a missing competing phase is likelier than usual.", "r²SCAN leaves the 4f electron of trivalent Ce at the Fermi level, which can make an insulator a metal. A partly filled 4f shell has several states in r²SCAN, and a calculation can end in one that is up to 0.1 eV per atom above the lowest.", "A partly filled 5f shell has several states in r²SCAN, and a calculation can end in one that is up to 0.1 eV per atom above the lowest, with another gap and another ranking of the magnetic orders. In our tests, r²SCAN's volumes for metals with moments on uranium, plutonium or americium ran from 6% too small to 15% too large.", "The ground state's moments on protactinium are the spins alone, without the orbital moments that spin–orbit coupling brings. The real moments on protactinium, and their order, may be quite different, and in many such metals they vanish.", "DFT can miss strong correlation in the 5f bands of protactinium, so the real states at the Fermi level may be quite different.", "r²SCAN+rVV10 can give a metal moments that are too large, or that the real one lacks, and can choose the wrong order."], "caution": "The crystal's structure or ground state is in some doubt; see the notes after the results.", "structure": {"cell": {"a": 8.043, "b": 13.932, "c": 8.85, "beta": 107.62}, "sites": [["Rb", "2a", 0, 0, 0], ["Rb", "4g", 0, 0.3311, 0], ["Ce", "4h", 0, 0.1659, 0.5], ["Pa", "2d", 0, 0.5, 0.5], ["Te", "4i", 0.2435, 0, 0.7095], ["Te", "8j", 0.2327, 0.3363, 0.7082]], "relaxed_in": "r²SCAN+rVV10", "starting_structure": "a calculated one from the Alexandria database"}, "ground_state": {"method": "r²SCAN+rVV10", "program": "dft", "energy_above_hull_meV_per_atom": 11, "magnetic_order": "ferromagnetic", "kind_of_order_is_decided_in_this_method": false}, "notes_on_the_results": {"notes": ["It was stopped before it finished.", "The remaining notes are on the crystal's structure and ground state.", "The magnetic order is undecided, since an order that lay near or below parallel spins in rougher runs has no final run on this structure.", "A distortion to a lower symmetry shifts atoms by up to 0.01 Å, which is averaged out in the structure that is given."]}, "run_times": {"this_calculation": ["r²SCAN+rVV10 single point with electric field gradients, with its SCF unconverged, 2 runs (24 atoms, 224 k-points, spin-polarised): 44 to 72 min each on 32 vCPUs (Intel Xeon).", "r²SCAN+rVV10 single point with electric field gradients, with its SCF unconverged, 2 runs (24 atoms, 108 k-points, spin-polarised): 38 to 68 min each on 16 vCPUs (Intel Xeon).", "r²SCAN+rVV10 single point with electric field gradients, out of memory (24 atoms, 224 k-points, spin-polarised): 4 s on 32 vCPUs (Intel Xeon).", "Together these used 90 vCPU-hours."]}}